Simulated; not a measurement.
{"formula": "Ba5Bi3", "space_group": "P6_3/mcm", "property": "lattice thermal conductivity", "of": {"temperature_K": 600}, "method": {"name": "the phonons' Boltzmann equation with three-phonon, four-phonon and isotope scattering but none by spins, and wave-like tunnelling between branches, on forces from r²SCAN+rVV10", "program": "The DFT code, phono3py 4.13 and FourPhonon 1.3, with our own scripts for the force constants", "known_error": "In our tests near 300 K, some in PBEsol, crystals that were too anharmonic for this method or had imaginary modes came out at 0.3 to 4 times the measured value."}, "notes": ["The forces are those of the ferromagnetic state that was calculated, at 0 K. Heat that the spins carry is left out, and so is their scattering of phonons. That scattering would lower the lattice's part, above all where the spins are disordered. In our test at 300 K, MnF₂, MnO and MnTe, and NiO and Fe₂O₃ with a U, came out at 0.7 to 1.4 times their measured conductivities, but Cr₂O₃ at 3.4 times.", "An element's sites are numbered in the order in which the structure lists them.", "Wavevectors q are in the reciprocal axes of the conventional cell.", "The vibrations are calculated without spin–orbit coupling, which can shift them with such heavy atoms.", "The remaining notes are on the crystal's structure and ground state.", "Without spin–orbit coupling, the gap in r²SCAN+rVV10 of a compound of Pb, Bi or Po can be far wider than the real one, as it is in PbTe and Bi₂Te₃.", "With spin–orbit coupling a gap in r²SCAN+rVV10 is usually too narrow, so it needn't be nearer the real one than the gap without.", "r²SCAN+rVV10 can choose the wrong magnetic order, or give one to a crystal that really has none."], "caution": "Some of these results are doubtful; see the notes after them.", "structure": {"cell": {"a": 10.195, "c": 7.842}, "sites": [["Ba", "4d", "1/3", "2/3", 0], ["Ba", "6g", 0.2544, 0, 0.25], ["Bi", "6g", 0.6092, 0, 0.25]], "relaxed_in": "r²SCAN+rVV10", "starting_structure": "a calculated one from the Materials Project"}, "values": {"conductivity_W_per_m_K": null}, "ground_state": {"method": "r²SCAN+rVV10", "program": "dft", "energy_above_hull_meV_per_atom": 0, "magnetic_order": "ferromagnetic", "kind_of_order_is_decided_in_this_method": false}, "notes_on_the_results": {"notes": ["The conductivity isn't settled, since at 600 K the calculated widths of its phonons are on average 9.1% of their frequencies, and we trust this perturbation theory only up to 8%. Without four-phonon scattering, whose calculated rates are unsure once they are so high, the mean width would be 5.1%. The fitted force constants give no imaginary phonon.", "The solution itself came to 0.29 W/(m K), as a mean over directions. That and the figures below may be far off, and count as no values. In our tests, crystals that were too anharmonic mostly came out at 0.4 to 0.9 times their measured conductivities, but CuI at 4 times. The force constants were fitted to the forces in 54 randomly displaced supercells, without the long-range forces of Born charges, for which the crystal's gap in r²SCAN+rVV10 is too narrow.", "By direction, the solution came to 0.33 W/(m K) in the plane of a and b, and 0.23 along c.", "The heat capacity is 0.94 MJ/(m³ K). In displacements as large as classical thermal motion's, the cubic forces are 27% of the harmonic ones. The strongest bonds set that figure, which says little of a loosely held atom. Over all the modes, most of which carry little heat, the phonons' widths are on average 9.1% of their frequencies, and would be 5.1% without four-phonon scattering. Four-phonon collisions make 35% of the scattering of those that carry the heat.", "Half of the heat is carried by phonons below 48 cm⁻¹, and nine tenths below 82, in a spectrum that reaches 117. Half is carried by free paths of over 1.4 nm, in modes that hold 6.6% of the heat capacity. Half is carried by phonons that are faster than 0.97 km/s, and half by those that live longer than 1.7 ps. These medians follow whichever modes still carry the heat, so more scattering can raise them.", "By frequency, 17% of the heat is carried below 20 cm⁻¹, and from there, in steps of 10 cm⁻¹, the shares are 14, 8, 14, 14, 12, 11, 4 and 4%, with 2% above 100. By branch, counted from the lowest at each wavevector, the first 6 carry 6, 13, 5, 3, 7 and 4%, and the other 42 together 63%.", "These are the 8 modes with the largest shares of the heat on this mesh of 441 wavevectors, each with its number of equivalent wavevectors, its frequency, speed and lifetime, and their joint share: branch 2 at q = (1/7, 0, 0), ×6, 10 cm⁻¹, 1.9 km/s, 18 ps, 5.6%; branch 5 at q = (1/7, 0, 1/9), ×12, 21 cm⁻¹, 2.4 km/s, 3.1 ps, 2.6%; branch 1 at q = (1/7, 0, 1/9), ×12, 11 cm⁻¹, 1.5 km/s, 4.9 ps, 1.6%; branch 11 at q = (2/7, 1/7, 1/9), ×24, 44 cm⁻¹, 1.8 km/s, 2.0 ps, 1.4%; branch 5 at q = (1/7, 0, 2/9), ×12, 28 cm⁻¹, 2.2 km/s, 2.4 ps, 1.3%; branch 4 at q = (1/7, 0, 0), ×6, 17 cm⁻¹, 3.1 km/s, 1.5 ps, 1.3%; branch 11 at q = (2/7, 1/7, 0), ×12, 43 cm⁻¹, 2.1 km/s, 2.6 ps, 1.2%; branch 2 at q = (1/7, 0, 1/9), ×12, 12 cm⁻¹, 1.7 km/s, 2.5 ps, 1.1%. The modes nearest Γ also stand for the longer waves that the mesh misses, so their shares, and those of the lowest frequencies, depend on the mesh. The four-phonon rates are sampled at random, so the lifetime and share of a mode that is scattered mostly that way can be far off.", "It would be 48% higher without four-phonon scattering, the same with one isotope of each element, and the same by relaxation times, which treat every collision as resisting the flow. Tunnelling between modes gives 43% of it, or 0.13 W/(m K), which is left out of the shares of the heat above. Our own correction for the longest sound waves, which phono3py's mesh samples poorly, gives 4% of the conductivity. In grains of 100 nm, whose walls scatter every phonon, it is 0.29 W/(m K), or 100% as much. Of the heat in those grains, tunnelling aside, half is carried below 49 cm⁻¹ and nine tenths below 82, and the lowest three branches carry 22%. With the bulk crystal's tunnelling, the conductivity within such a grain is 0.32 W/(m K) along a, 0.32 along b and 0.22 along c. Tunnelling isn't calculated again for the mean values without four-phonon scattering, with one isotope of each element and in grains, but is held at 0.13 W/(m K).", "By the fitted force constants, the lowest optical mode at Γ is 15 cm⁻¹, with 87% of its kinetic energy on Ba (61% on Ba2 and 26% on Ba1) and 13% on Bi; and the lowest mode of the waves that double the cell, at M, is 13 cm⁻¹, moving the atoms mostly along c, with 89% of its kinetic energy on Ba (74% on Ba2 and 16% on Ba1) and 11% on Bi. Under 40 cm⁻¹ the fit can be off by tens of cm⁻¹, and can hide a weak instability.", "At 600 K its phonons are strongly damped. Heat then also shifts their frequencies, which is left out, and can change the value by a third or more.", "A separate calculation of its harmonic spectrum, by frozen waves, found no imaginary mode at its own wavevectors.", "The remaining notes are on the crystal's structure and ground state.", "The magnetic order is undecided, since a rougher run with opposed spins, which are slight within the atomic spheres, ended near or below parallel spins and wasn't followed up."]}, "run_times": {"this_property": ["Drawing of randomly displaced supercells: 1 s on 4 vCPUs (AMD EPYC).", "r²SCAN+rVV10 single point, 58 runs (spin-polarised): from 54 s (48 atoms, 12 k-points) to 9.3 min (64 atoms, 16 k-points) on 16 vCPUs (AMD EPYC), summing to 2.6 h.", "phono3py and FourPhonon, phonon Boltzmann transport with three-phonon scattering and randomly sampled four-phonon processes, after a fit of force constants to given forces (16 atoms, 441 three-phonon q-points): 87 s on 16 vCPUs (Intel Xeon).", "Together these used 42 vCPU-hours."]}}